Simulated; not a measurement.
{"film": "amorphous InGaZnO₄ of low density (4.75 g/cm³)", "atoms_in_a_cell": {"In": 24, "Ga": 24, "Zn": 24, "O": 96}, "method": "Plane-wave PAW calculations in our DFT code, on periodic amorphous cells of about 72 metal atoms, which a learned potential quenched and r²SCAN relaxed. The other methods are single points there, and the nuclei are at rest. DD-PBE0 has 1/ε∞ of exact exchange, and HISS is a double range-separated hybrid. DD-RSH-CAM has Thomas and Fermi's range here, counting the d shells, which isn't fitted to ε(q) as the published method's is. In the gaps that share is 0.337 and that range 1.24 Å⁻¹, while for ε∞ DD-PBE0's share is 1.11 over r²SCAN's ε∞ of the cell. The structures are from the one k-point (¼, ¼, ¼), and the levels and masses from a 2×2×2 mesh that includes Γ. Permittivities are by perturbation theory, with the field on a shifted 2×2×2 mesh. The middle of the smooth cutoff is at 540 eV, or 510 in the hybrids and 570 in TASK, and the ageing's trials were at 330.", "film's_making": "The film is modelled by 8 cubic, periodic and stoichiometric cells of 168 atoms, with no surface and no hydrogen of their own. A learned potential cooled each from a melt, at 10 K/ps from 1,900 to 700 K, in a swollen box that it then released, which left it less dense, with wider voids. r²SCAN relaxed the cells to zero pressure, though a cube keeps a shear stress of about 1 GPa, and aged them: it put a vacancy (neutral, and +2) or a proton at each O, or a hydride beside each metal atom, relaxed, undid that and relaxed again, and kept any form that was over 0.04 eV lower with no O–O or metal–metal bond. A wider search can still find lower ones. A sputtered or ALD film isn't made so, and its structure may differ.", "definitions": "The gap is from the highest filled level to the lowest empty one. The former is a localised tail state, so it isn't a Tauc gap. An edge's zero is the electrostatic potential within 0.5 Å of the O nuclei, less the free atom's, as a mean. It depends on the PAW datasets, so only changes between films in one method mean anything. Those aren't band offsets, since the zero moves with O's neighbours, as a core level does. The mass is the mean of three at the conduction band's minimum, with no carriers. The ions' part is harmonic and at fixed strain, and one soft mode can raise it greatly, so a film's is its cells' median. A metal atom is bonded to each O within 2.65 Å for In, 2.4 for Ga and 2.5 for Zn. The number of atoms that a state is spread over is the inverse of the sum of their shares' squares. Bragg strength is the mean of the three largest |⟨exp(ik·r)⟩|², and crystal-like atoms are counted by Steinhardt's q₆, each for the more ordered of the cations and the anions. A cell that passed 0.35 or 25% was dropped.", "known_errors": "In one cell of InGaZnO₄, Γ alone gave gaps within 0.05 eV (1.1%) of this mesh's in r²SCAN, TASK, HSE06, PBE0, DD-RSH-CAM and G₀W₀, and finer meshes raised r²SCAN's ε∞ by 0.4%. G₀W₀'s gap there, at Γ, was 21% wider from HSE06 than from r²SCAN. Before any ageing, eight cells of InGaZnO₄ that were three times as large had mean gaps at Γ 11 ± 4% narrower in r²SCAN and 7 ± 2% in HSE06 than eight of this size (with standard errors). So the gap isn't converged in size, probably since a larger cell holds a deeper tail state. In r²SCAN those cells were 1.3 ± 0.8% denser, and their mean bonds 0.1 to 0.2% longer. For ten cells drawn at random across the films, r²SCAN in VASP (at 600 eV, with its own PAW datasets) gave gaps at Γ 1.2 to 2.7% narrower than our DFT code's, and pressures of 0.8 to 1.1 GPa, which our DFT code's stiffnesses turn into 0.8 to 1.2% more volume. With harder datasets, at 750 eV and Γ alone, one of them had −0.6 GPa.", "lab_check": "Against measured films, r²SCAN's densities of InGaZnO₄, In₂O₃ and Ga₂O₃ were 2.3% off and the peaks of six bond lengths 0.9% (root mean squares), within our bars of 5 and 2%. Ten measured gaps, of eight compositions from In:Ga:Zn 1:0:1 to Ga₂O₃, were compared with the nearest of ours. On average HSE06's were 21% too narrow, which misses our bar of 15%, r²SCAN's 56%, TASK's 25% and those of G₀W₀ on r²SCAN 6%, while HISS's were 8% too wide, DD-PBE0's 9% and DD-RSH-CAM's 34%. A measured gap is an extrapolated onset, which leaves out the tail states that set these. HSE06's changes with composition were off by 18% of the measured changes (0.14 eV), within our bar of 50%. With no bar set, for InGaZnO₄ and Ga₂O₃ the root of DD-PBE0's ε∞ was 3 to 5% under the refractive index at 620 to 980 nm, and that ε∞ with the ions' part was 1 and 10% over the static permittivity. The masses and edges weren't checked.", "cell": 2, "structure_in_r²SCAN": {"cube's_side_Å": 13.9141, "positions_Å": ["In 5.284 5.125 9.627", "In 9.520 8.381 5.140", "In 0.222 11.213 2.795", "In 7.300 7.209 0.534", "In 7.371 6.072 6.285", "In 13.660 0.832 4.771", "In 11.074 0.419 13.880", "In 10.951 11.524 8.362", "In 8.659 13.670 7.990", "In 13.268 8.451 0.771", "In 4.987 4.363 13.682", "In 10.086 11.943 11.423", "In 4.700 6.964 3.950", "In 8.132 5.305 12.058", "In 7.572 10.772 13.313", "In 11.081 10.915 0.671", "In 4.215 13.214 9.775", "In 7.547 2.944 7.177", "In 2.731 10.613 7.258", "In 5.325 1.213 4.749", "In 10.720 1.800 5.755", "In 4.696 4.337 5.951", "In 11.606 2.502 2.358", "In 5.993 9.349 6.749", "Ga 5.338 12.552 6.781", "Ga 1.111 8.128 11.793", "Ga 4.373 2.209 8.114", "Ga 13.264 3.794 4.792", "Ga 8.412 3.261 4.097", "Ga 0.658 9.095 8.827", "Ga 4.912 9.377 12.568", "Ga 5.910 10.447 9.962", "Ga 1.835 5.829 4.636", "Ga 11.495 9.137 9.953", "Ga 2.416 10.734 10.811", "Ga 8.642 5.535 9.197", "Ga 7.090 13.462 10.786", "Ga 3.408 6.267 12.394", "Ga 0.029 5.898 13.081", "Ga 6.111 11.767 4.035", "Ga 9.134 10.871 2.840", "Ga 11.607 13.204 3.336", "Ga 5.213 12.603 1.650", "Ga 9.968 8.507 12.639", "Ga 1.158 8.960 5.195", "Ga 3.300 10.146 3.298", "Ga 5.467 2.281 11.331", "Ga 11.372 3.851 13.514", "Zn 5.408 9.049 1.818", "Zn 4.078 4.087 3.037", "Zn 7.569 6.045 3.192", "Zn 3.960 7.202 7.129", "Zn 2.280 9.861 0.312", "Zn 7.714 13.766 13.879", "Zn 8.548 8.762 8.248", "Zn 2.163 6.508 1.407", "Zn 11.311 6.089 11.323", "Zn 8.143 2.575 10.111", "Zn 9.354 4.854 1.290", "Zn 12.781 5.535 2.145", "Zn 8.368 11.454 6.005", "Zn 2.567 13.807 6.762", "Zn 2.232 2.810 5.793", "Zn 12.625 7.180 4.370", "Zn 12.014 8.937 7.164", "Zn 3.730 12.456 13.031", "Zn 8.193 2.512 13.342", "Zn 13.862 11.397 6.180", "Zn 6.669 2.678 2.099", "Zn 4.803 1.417 0.360", "Zn 10.397 7.925 1.979", "Zn 3.651 8.167 9.856", "O 9.646 9.175 3.265", "O 9.839 12.832 9.572", "O 3.007 12.442 11.290", "O 12.388 5.005 12.476", "O 6.862 5.278 13.741", "O 6.119 4.824 7.452", "O 13.091 10.509 1.157", "O 1.433 8.249 0.879", "O 13.416 7.681 12.681", "O 1.584 9.864 12.239", "O 1.450 1.111 5.769", "O 2.144 10.915 2.107", "O 13.849 10.194 4.565", "O 3.332 3.461 7.282", "O 6.636 12.306 0.547", "O 8.185 9.492 6.322", "O 2.862 5.665 3.071", "O 8.072 12.634 12.087", "O 12.528 5.248 4.029", "O 2.787 9.816 5.004", "O 7.023 2.031 3.903", "O 1.622 8.087 10.025", "O 4.846 3.175 1.553", "O 3.943 7.953 11.969", "O 4.434 2.552 12.785", "O 8.490 6.701 4.716", "O 7.144 5.758 10.275", "O 1.577 6.279 12.114", "O 7.215 3.032 11.706", "O 8.973 6.671 1.718", "O 7.922 11.493 4.045", "O 10.135 2.637 3.923", "O 3.978 10.598 13.615", "O 11.626 10.897 10.383", "O 4.546 5.072 11.630", "O 12.479 10.819 7.229", "O 11.042 8.794 0.240", "O 8.618 3.735 8.736", "O 8.970 10.813 1.017", "O 8.658 7.257 12.832", "O 12.867 8.461 8.926", "O 9.813 12.341 6.836", "O 3.919 2.828 4.551", "O 4.312 13.701 5.799", "O 10.331 9.380 8.475", "O 9.771 5.283 10.646", "O 12.593 2.594 6.019", "O 9.498 4.053 13.347", "O 11.299 4.400 1.426", "O 5.630 5.096 4.177", "O 6.799 9.485 8.700", "O 11.123 0.505 2.037", "O 6.262 9.018 0.117", "O 5.645 13.401 3.292", "O 6.281 7.329 2.425", "O 5.476 0.422 11.237", "O 3.373 6.147 5.648", "O 3.845 8.468 2.779", "O 12.027 2.225 0.048", "O 10.820 11.691 2.739", "O 7.768 0.797 9.599", "O 1.089 4.270 5.200", "O 6.818 1.558 0.512", "O 0.334 5.606 0.920", "O 11.664 0.104 4.985", "O 1.536 10.705 9.199", "O 4.071 9.065 7.600", "O 12.274 7.473 2.370", "O 8.234 4.141 5.670", "O 1.105 9.090 7.035", "O 5.747 7.481 5.853", "O 13.486 13.080 3.348", "O 5.029 10.923 2.679", "O 4.064 13.572 0.608", "O 9.089 1.497 6.907", "O 5.200 2.967 9.622", "O 3.625 5.865 0.262", "O 11.213 12.439 13.156", "O 10.964 7.935 11.195", "O 1.593 12.181 6.500", "O 11.469 7.989 5.653", "O 7.119 12.835 6.822", "O 8.583 6.800 7.883", "O 4.189 11.935 8.053", "O 6.376 10.101 11.713", "O 9.212 0.908 13.314", "O 4.127 10.006 10.399", "O 6.168 12.256 9.749", "O 5.479 11.044 5.593", "O 8.012 4.158 2.514", "O 9.332 10.169 12.268", "O 13.366 2.468 3.417", "O 4.102 6.594 8.920", "O 0.721 7.296 4.585", "O 5.742 2.052 6.792", "O 3.433 0.701 8.480"], "greatest_shear_stress_from_being_held_cubic_GPa": 0.9}, "network_in_r²SCAN": {"percent_of_atoms_by_their_number_of_bonds": {"In": {"4": 17, "5": 62, "6": 21}, "Ga": {"4": 96, "5": 4}, "Zn": {"3": 17, "4": 75, "5": 8}, "O": {"3": 75, "4": 25}}, "bonds'_quartiles_Å": {"In–O": [2.086, 2.121, 2.193], "Ga–O": [1.826, 1.845, 1.877], "Zn–O": [1.91, 1.965, 2.026]}, "percent_of_linked_polyhedra_that_share": {"a corner": 83, "an edge": 17, "a face": 0}, "radius_of_a_cell's_widest_void_to_the_nuclei_Å": 4.2, "Bragg_strength": 0.15, "percent_of_crystal-like_atoms": 0, "mean_Bader_charges_e": {"In": 1.93, "Ga": 1.93, "Zn": 1.31, "O": -1.29}}, "edge_states_in_HSE06": {"highest_filled": {"atoms_that_it_is_spread_over": 6, "percent_on": {"In": 3, "Ga": 1, "Zn": 9, "O": 87}}, "lowest_empty": {"atoms_that_it_is_spread_over": 146, "percent_on": {"In": 22, "Ga": 12, "Zn": 14, "O": 52}}}, "warnings_on_these_values": ["permittivities: soft_polar_mode"], "values": {"gap, in eV": {"r²SCAN": 1.58, "TASK": 2.61, "HSE06": 2.71, "HISS": 3.59, "DD-PBE0": 4.26, "DD-RSH-CAM": 4.99, "G₀W₀ on r²SCAN": 3.37}, "valence edge against a reference at the O atoms, in eV": {"r²SCAN": -10.18, "TASK": -10.68, "HSE06": -11.01, "HISS": -12.04, "DD-PBE0": -12.06, "DD-RSH-CAM": -12.84}, "conduction edge against a reference at the O atoms, in eV": {"r²SCAN": -8.59, "TASK": -8.07, "HSE06": -8.3, "HISS": -8.45, "DD-PBE0": -7.81, "DD-RSH-CAM": -7.85}, "electron's effective mass, in m₀": {"r²SCAN": 0.313, "TASK": 0.377, "HSE06": 0.335}, "optical permittivity ε∞": {"r²SCAN": 3.3, "DD-PBE0": 2.9}, "ions' part of the static permittivity": {"r²SCAN": 5.1}, "density, in g/cm³": {"r²SCAN": 4.64}, "mean In–O bond, in Å": {"r²SCAN": 2.147}, "mean Ga–O bond, in Å": {"r²SCAN": 1.861}, "mean Zn–O bond, in Å": {"r²SCAN": 1.986}, "mean number of bonds of In": {"r²SCAN": 5.04}, "mean number of bonds of Ga": {"r²SCAN": 4.04}, "mean number of bonds of Zn": {"r²SCAN": 3.92}, "mean number of bonds of O": {"r²SCAN": 3.25}}, "ageing_in_r²SCAN": {"trials": 736, "of_which_lowered_the_cell": 12, "lower_forms_taken": 9, "each_cell's_fall_in_energy_eV": [1.84], "like_trials_afterwards_at_random_sites": 24, "falls_of_over_0.04_eV_in_those": []}, "note_on_the_runs": "A run of the ageing, or of its test, holds dozens to hundreds of relaxations, of which only the longest gives the steps and atoms below. A figure in a warning there is one run's.", "run_times": ["anneals by molecular dynamics, and relaxations with a learned potential, and not DFT, 7 runs (168 atoms): 103 to 1,117 s each on one shared H100.", "r²SCAN relaxation of the atoms and the volume, in our DFT code, 4 runs (168 atoms): 11 to 15 s each on one H200.", "r²SCAN relaxations that age the cell, in our DFT code, 3 runs (167 to 169 atoms): 846 to 1,212 s each on one H200.", "permittivities by perturbation theory, in r²SCAN and then DD-PBE0, in our DFT code (168 atoms): 245 s on one H200.", "single points in r²SCAN, TASK, HSE06, HISS, DD-PBE0, DD-RSH-CAM, with the search for lower states, in our DFT code (168 atoms): 213 s on one H200.", "G₀W₀ on r²SCAN, in our DFT code (168 atoms): 51 s on one H200.", "effective masses by perturbation theory, in r²SCAN, TASK and HSE06, in our DFT code (168 atoms): 27 s on one H200.", "r²SCAN relaxations that test the cell's ageing, in our DFT code (167 atoms): 95 s on one H200."]}